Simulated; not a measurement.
{"material": "amorphous Tm₀.₇Al₀.₃O₁.₂₉N₀.₁₄ on GaN", "family": "amorphous insulators on GaN and silicon carbide", "design": {"channel": "GaN", "host": "Tm", "guest": "Al", "share": 0.3, "nitrogen": 0.1}, "what": "one periodic stack of amorphous Tm₀.₇Al₀.₃O₁.₂₉N₀.₁₄ and GaN(0001), with two interfaces", "formula": "Al14Ga120Tm32H18N128O66", "method": "Quenched from the melt with the learned potential PET-MAD, and partly relaxed in r²SCAN (our DFT code) with the channel's inner planes held. The barriers use this stack's line-up, HSE06 edges for the channel, and dielectric-dependent PBE0 edges for the vibrating glass. The channel is two mirrored halves, whose backs are capped with hydrogen and face each other across a gap.", "check_against_measurements": {"summary": "Barriers for holes were compared with 18 photoemission values from three groups, mostly of simple oxides on GaN. A change of insulator within one group's values was 0.63 eV off, against 1.03 eV for predicting no change, but among the metal oxides alone it was hardly better than predicting no change. Barriers for electrons failed the same check (1.6 eV off, no better than no change), and oxynitrides, the interface's own dipole and the other properties are unchecked.", "properties": {"barrier for holes": {"bar": "missed, with an error in a change of 0.63 eV, where 0.5 was allowed and predicting no change gives 1.03", "least_change_taken_as_resolved": "0.65 eV"}}, "failed": {"barrier for electrons": "an error in a change of 1.63 eV, against a bar of 0.50 and 1.60 for predicting no change"}}, "known_limit": "Against 12 measured cases on GaN and SiC, ten of this method's conduction edges were within about 0.8 eV, as often high as low. MgO's was about 3 eV too low, and that of an oxide of Al and Ti 1.5 eV too high. So a change in the barrier for electrons between insulators was no better than predicting none. Where our DFT code holds a lanthanide's 4f shell in the core, it uses pslibrary's PAW files with an added f projector. That projector was set by agreement with VASP, so a repeat in VASP isn't wholly independent.", "caveats": ["The learned potential treated Tm as Lu. DFT has Tm with its 4f shell in the core, so the edges leave out any 4f levels.", "By our own rule, a cell is partly crystallised if its cations' strongest Bragg peak is over half a perfect crystal's. Glassy ones have 0.15 to 0.4 of it, and some lie between.", "The hybrid's gaps of these glasses can miss those of real films by about 2 eV either way. Silica's is 9.9 eV against a measured 8.9 (Afanas'ev and Stesmans, 2000), and MgO's barriers on GaN are 2.3 eV for holes and 0.1 for electrons, against a measured 1.2 and 2.8 (Supardan and colleagues, 2019)."], "quench_ps": 13.8, "partly_crystallised": false, "strongest_bragg_peak_of_the_cations": 0.234, "barriers_ev": {"electrons": 1.696, "holes": 0.247}, "r2scan_gap_at_one_k_point_ev": 1.466, "largest_force_left_ev_angstrom": 0.124, "structure_from_learned_potential": {"lattice_angstrom": [[9.567, 5.524, 0.0], [-9.567, 5.524, 0.0], [0.0, 0.0, 46.741]], "sites_fractional": [["Ga", 0.9981, 0.4984, 0.5982], ["Ga", 0.1617, 0.8295, 0.5986], ["Ga", 0.0027, 0.0013, 0.5976], ["Ga", 0.1692, 0.3341, 0.6016], ["Ga", 0.329, 0.6625, 0.6018], ["Ga", 0.3317, 0.1714, 0.6041], ["Ga", 0.4997, 0.5031, 0.6], ["Ga", 0.665, 0.8308, 0.6016], ["Ga", 0.5119, 0.0061, 0.6022], ["Ga", 0.6634, 0.3354, 0.5957], ["Ga", 0.8369, 0.6675, 0.6004], ["Ga", 0.836, 0.1687, 0.5921], ["N", 0.1658, 0.6648, 0.5861], ["N", 0.3373, 0.0028, 0.5895], ["N", 0.1693, 0.1694, 0.5863], ["N", 0.3316, 0.4992, 0.5863], ["N", 0.4984, 0.833, 0.5882], ["N", 0.4932, 0.3323, 0.586], ["N", 0.67, 0.6679, 0.5869], ["N", 0.8312, 0.9986, 0.5862], ["N", 0.6694, 0.1693, 0.5851], ["N", 0.8344, 0.5019, 0.5847], ["N", 0.9988, 0.8333, 0.5852], ["N", 0.0042, 0.3341, 0.5856], ["Ga", 0.1677, 0.6668, 0.5445], ["Ga", 0.3344, 0.0017, 0.5461], ["Ga", 0.1685, 0.1681, 0.5449], ["Ga", 0.3332, 0.5, 0.5449], ["Ga", 0.4994, 0.8329, 0.5457], ["Ga", 0.4971, 0.3329, 0.5445], ["Ga", 0.6672, 0.6665, 0.545], ["Ga", 0.8326, 0.9974, 0.5437], ["Ga", 0.665, 0.1662, 0.5431], ["Ga", 0.8341, 0.5014, 0.5437], ["Ga", 0.9995, 0.8324, 0.544], ["Ga", 0.003, 0.3352, 0.5435], ["N", 0.0, 0.5, 0.531], ["N", 0.1667, 0.8333, 0.531], ["N", 0.0, 0.0, 0.531], ["N", 0.1667, 0.3333, 0.531], ["N", 0.3333, 0.6667, 0.531], ["N", 0.3333, 0.1667, 0.531], ["N", 0.5, 0.5, 0.531], ["N", 0.6667, 0.8333, 0.531], ["N", 0.5, 0.0, 0.531], ["N", 0.6667, 0.3333, 0.531], ["N", 0.8333, 0.6667, 0.531], ["N", 0.8333, 0.1667, 0.531], ["Ga", 0.0, 0.5, 0.4891], ["Ga", 0.1667, 0.8333, 0.4891], ["Ga", 0.0, 0.0, 0.4891], ["Ga", 0.1667, 0.3333, 0.4891], ["Ga", 0.3333, 0.6667, 0.4891], ["Ga", 0.3333, 0.1667, 0.4891], ["Ga", 0.5, 0.5, 0.4891], ["Ga", 0.6667, 0.8333, 0.4891], ["Ga", 0.5, 0.0, 0.4891], ["Ga", 0.6667, 0.3333, 0.4891], ["Ga", 0.8333, 0.6667, 0.4891], ["Ga", 0.8333, 0.1667, 0.4891], ["N", 0.1667, 0.6667, 0.4755], ["N", 0.3333, 1.0, 0.4755], ["N", 0.1667, 0.1667, 0.4755], ["N", 0.3333, 0.5, 0.4755], ["N", 0.5, 0.8333, 0.4755], ["N", 0.5, 0.3333, 0.4755], ["N", 0.6667, 0.6667, 0.4755], ["N", 0.8333, 1.0, 0.4755], ["N", 0.6667, 0.1667, 0.4755], ["N", 0.8333, 0.5, 0.4755], ["N", 0.0, 0.8333, 0.4755], ["N", 1.0, 0.3333, 0.4755], ["Ga", 0.1667, 0.6667, 0.4336], ["Ga", 0.3333, 1.0, 0.4336], ["Ga", 0.1667, 0.1667, 0.4336], ["Ga", 0.3333, 0.5, 0.4336], ["Ga", 0.5, 0.8333, 0.4336], ["Ga", 0.5, 0.3333, 0.4336], ["Ga", 0.6667, 0.6667, 0.4336], ["Ga", 0.8333, 1.0, 0.4336], ["Ga", 0.6667, 0.1667, 0.4336], ["Ga", 0.8333, 0.5, 0.4336], ["Ga", 0.0, 0.8333, 0.4336], ["Ga", 1.0, 0.3333, 0.4336], ["N", 0.0, 0.5, 0.4199], ["N", 0.1667, 0.8333, 0.4199], ["N", 0.0, 0.0, 0.4199], ["N", 0.1667, 0.3333, 0.4199], ["N", 0.3333, 0.6667, 0.4199], ["N", 0.3333, 0.1667, 0.4199], ["N", 0.5, 0.5, 0.4199], ["N", 0.6667, 0.8333, 0.4199], ["N", 0.5, 0.0, 0.4199], ["N", 0.6667, 0.3333, 0.4199], ["N", 0.8333, 0.6667, 0.4199], ["N", 0.8333, 0.1667, 0.4199], ["Ga", 0.0, 0.5, 0.378], ["Ga", 0.1667, 0.8333, 0.378], ["Ga", 0.0, 0.0, 0.378], ["Ga", 0.1667, 0.3333, 0.378], ["Ga", 0.3333, 0.6667, 0.378], ["Ga", 0.3333, 0.1667, 0.378], ["Ga", 0.5, 0.5, 0.378], ["Ga", 0.6667, 0.8333, 0.378], ["Ga", 0.5, 0.0, 0.378], ["Ga", 0.6667, 0.3333, 0.378], ["Ga", 0.8333, 0.6667, 0.378], ["Ga", 0.8333, 0.1667, 0.378], ["N", 0.1667, 0.6667, 0.3643], ["N", 0.3333, 1.0, 0.3643], ["N", 0.1667, 0.1667, 0.3643], ["N", 0.3333, 0.5, 0.3643], ["N", 0.5, 0.8333, 0.3643], ["N", 0.5, 0.3333, 0.3643], ["N", 0.6667, 0.6667, 0.3643], ["N", 0.8333, 1.0, 0.3643], ["N", 0.6667, 0.1667, 0.3643], ["N", 0.8333, 0.5, 0.3643], ["N", 0.0, 0.8333, 0.3643], ["N", 1.0, 0.3333, 0.3643], ["H", 0.3333, 1.0, 0.3425], ["H", 0.1667, 0.1667, 0.3425], ["H", 0.3333, 0.5, 0.3425], ["H", 0.5, 0.8333, 0.3425], ["H", 0.6667, 0.6667, 0.3425], ["H", 0.6667, 0.1667, 0.3425], ["H", 0.8333, 0.5, 0.3425], ["H", 0.0, 0.8333, 0.3425], ["H", 1.0, 0.3333, 0.3425], ["Ga", 0.0038, 0.5004, 0.0015], ["Ga", 0.1673, 0.8381, 0.9978], ["Ga", 0.0044, 0.0082, 0.9979], ["Ga", 0.1701, 0.3365, 0.0], ["Ga", 0.3331, 0.6748, 0.998], ["Ga", 0.3374, 0.1729, 0.0035], ["Ga", 0.5016, 0.506, 0.9984], ["Ga", 0.6671, 0.8424, 0.0001], ["Ga", 0.4984, 0.0054, 0.9999], ["Ga", 0.6621, 0.3341, 0.9997], ["Ga", 0.8369, 0.6716, 0.0072], ["Ga", 0.8321, 0.1691, 0.0008], ["N", 0.1675, 0.6712, 0.0136], ["N", 0.3311, 0.0006, 0.0144], ["N", 0.1671, 0.1689, 0.0144], ["N", 0.3371, 0.5093, 0.0128], ["N", 0.4996, 0.8381, 0.0131], ["N", 0.5048, 0.3452, 0.0147], ["N", 0.6689, 0.6736, 0.0129], ["N", 0.8359, 0.0027, 0.0134], ["N", 0.6653, 0.1703, 0.0144], ["N", 0.8332, 0.5014, 0.0133], ["N", 0.0016, 0.8408, 0.0134], ["N", 0.0018, 0.3331, 0.0144], ["Ga", 0.1678, 0.6679, 0.0552], ["Ga", 0.3331, 0.9993, 0.0557], ["Ga", 0.1661, 0.1669, 0.0558], ["Ga", 0.3338, 0.5015, 0.0548], ["Ga", 0.4992, 0.8337, 0.0552], ["Ga", 0.5012, 0.3355, 0.056], ["Ga", 0.6649, 0.6671, 0.056], ["Ga", 0.8343, 0.0004, 0.0553], ["Ga", 0.6662, 0.1666, 0.0557], ["Ga", 0.833, 0.4981, 0.0562], ["Ga", 0.003, 0.8369, 0.0559], ["Ga", 0.0006, 0.3327, 0.0558], ["N", 0.0, 0.5, 0.0693], ["N", 0.1667, 0.8333, 0.0693], ["N", 0.0, 0.0, 0.0693], ["N", 0.1667, 0.3333, 0.0693], ["N", 0.3333, 0.6667, 0.0693], ["N", 0.3333, 0.1667, 0.0693], ["N", 0.5, 0.5, 0.0693], ["N", 0.6667, 0.8333, 0.0693], ["N", 0.5, 0.0, 0.0693], ["N", 0.6667, 0.3333, 0.0693], ["N", 0.8333, 0.6667, 0.0693], ["N", 0.8333, 0.1667, 0.0693], ["Ga", 0.0, 0.5, 0.1111], ["Ga", 0.1667, 0.8333, 0.1111], ["Ga", 0.0, 0.0, 0.1111], ["Ga", 0.1667, 0.3333, 0.1111], ["Ga", 0.3333, 0.6667, 0.1111], ["Ga", 0.3333, 0.1667, 0.1111], ["Ga", 0.5, 0.5, 0.1111], ["Ga", 0.6667, 0.8333, 0.1111], ["Ga", 0.5, 0.0, 0.1111], ["Ga", 0.6667, 0.3333, 0.1111], ["Ga", 0.8333, 0.6667, 0.1111], ["Ga", 0.8333, 0.1667, 0.1111], ["N", 0.1667, 0.6667, 0.1248], ["N", 0.3333, 1.0, 0.1248], ["N", 0.1667, 0.1667, 0.1248], ["N", 0.3333, 0.5, 0.1248], ["N", 0.5, 0.8333, 0.1248], ["N", 0.5, 0.3333, 0.1248], ["N", 0.6667, 0.6667, 0.1248], ["N", 0.8333, 1.0, 0.1248], ["N", 0.6667, 0.1667, 0.1248], ["N", 0.8333, 0.5, 0.1248], ["N", 0.0, 0.8333, 0.1248], ["N", 1.0, 0.3333, 0.1248], ["Ga", 0.1667, 0.6667, 0.1667], ["Ga", 0.3333, 1.0, 0.1667], ["Ga", 0.1667, 0.1667, 0.1667], ["Ga", 0.3333, 0.5, 0.1667], ["Ga", 0.5, 0.8333, 0.1667], ["Ga", 0.5, 0.3333, 0.1667], ["Ga", 0.6667, 0.6667, 0.1667], ["Ga", 0.8333, 1.0, 0.1667], ["Ga", 0.6667, 0.1667, 0.1667], ["Ga", 0.8333, 0.5, 0.1667], ["Ga", 0.0, 0.8333, 0.1667], ["Ga", 1.0, 0.3333, 0.1667], ["N", 0.0, 0.5, 0.1804], ["N", 0.1667, 0.8333, 0.1804], ["N", 0.0, 0.0, 0.1804], ["N", 0.1667, 0.3333, 0.1804], ["N", 0.3333, 0.6667, 0.1804], ["N", 0.3333, 0.1667, 0.1804], ["N", 0.5, 0.5, 0.1804], ["N", 0.6667, 0.8333, 0.1804], ["N", 0.5, 0.0, 0.1804], ["N", 0.6667, 0.3333, 0.1804], ["N", 0.8333, 0.6667, 0.1804], ["N", 0.8333, 0.1667, 0.1804], ["Ga", 0.0, 0.5, 0.2223], ["Ga", 0.1667, 0.8333, 0.2223], ["Ga", 0.0, 0.0, 0.2223], ["Ga", 0.1667, 0.3333, 0.2223], ["Ga", 0.3333, 0.6667, 0.2223], ["Ga", 0.3333, 0.1667, 0.2223], ["Ga", 0.5, 0.5, 0.2223], ["Ga", 0.6667, 0.8333, 0.2223], ["Ga", 0.5, 0.0, 0.2223], ["Ga", 0.6667, 0.3333, 0.2223], ["Ga", 0.8333, 0.6667, 0.2223], ["Ga", 0.8333, 0.1667, 0.2223], ["N", 0.1667, 0.6667, 0.236], ["N", 0.3333, 1.0, 0.236], ["N", 0.1667, 0.1667, 0.236], ["N", 0.3333, 0.5, 0.236], ["N", 0.5, 0.8333, 0.236], ["N", 0.5, 0.3333, 0.236], ["N", 0.6667, 0.6667, 0.236], ["N", 0.8333, 1.0, 0.236], ["N", 0.6667, 0.1667, 0.236], ["N", 0.8333, 0.5, 0.236], ["N", 0.0, 0.8333, 0.236], ["N", 1.0, 0.3333, 0.236], ["H", 0.3333, 1.0, 0.2578], ["H", 0.1667, 0.1667, 0.2578], ["H", 0.3333, 0.5, 0.2578], ["H", 0.5, 0.8333, 0.2578], ["H", 0.6667, 0.6667, 0.2578], ["H", 0.6667, 0.1667, 0.2578], ["H", 0.8333, 0.5, 0.2578], ["H", 0.0, 0.8333, 0.2578], ["H", 1.0, 0.3333, 0.2578], ["O", 0.2115, 0.5788, 0.9046], ["O", 0.9149, 0.2316, 0.909], ["O", 0.2859, 0.4601, 0.7738], ["Tm", 0.395, 0.4522, 0.7299], ["Al", 0.8879, 0.2114, 0.764], ["Tm", 0.4951, 0.8805, 0.9289], ["O", 0.4359, 0.1605, 0.7812], ["O", 0.423, 0.8834, 0.7886], ["Tm", 0.2695, 0.7528, 0.7138], ["O", 0.6836, 0.8564, 0.6938], ["O", 0.5261, 0.5494, 0.9591], ["O", 0.7824, 0.7816, 0.9176], ["Al", 0.9065, 0.9662, 0.7907], ["Al", 0.1402, 0.4728, 0.7615], ["N", 0.7182, 0.8431, 0.7889], ["O", 0.5698, 0.4817, 0.7566], ["O", 0.5445, 0.5169, 0.6958], ["Tm", 0.2105, 0.8211, 0.7802], ["Tm", 0.745, 0.1533, 0.8782], ["O", 0.3905, 0.9048, 0.8921], ["O", 0.0634, 0.3084, 0.7416], ["Tm", 0.3258, 0.5103, 0.9344], ["O", 0.5011, 0.756, 0.8489], ["N", 0.9579, 0.1549, 0.7935], ["Tm", 0.4832, 0.6679, 0.6676], ["O", 0.4088, 0.8456, 0.6773], ["O", 0.8081, 0.6212, 0.8607], ["Al", 0.638, 0.7022, 0.9398], ["Al", 0.1408, 0.1579, 0.6556], ["Al", 0.8267, 0.4842, 0.6488], ["O", 0.4995, 0.5145, 0.6393], ["O", 0.01, 0.0082, 0.6364], ["O", 0.9676, 0.2189, 0.8519], ["Tm", 0.2147, 0.174, 0.9372], ["O", 0.8159, 0.1571, 0.9621], ["O", 0.6936, 0.0856, 0.8353], ["Tm", 0.6617, 0.7701, 0.8799], ["Tm", 0.3373, 0.9807, 0.6552], ["Al", 0.0555, 0.7594, 0.6707], ["N", 0.8147, 0.4549, 0.7396], ["O", 0.5106, 0.6832, 0.9128], ["O", 0.3696, 0.1947, 0.9656], ["Tm", 0.9963, 0.7758, 0.8332], ["Tm", 0.518, 0.3655, 0.6624], ["Al", 0.4926, 0.1678, 0.9446], ["O", 0.3056, 0.5563, 0.7014], ["O", 0.2046, 0.9021, 0.8217], ["O", 0.153, 0.8203, 0.6377], ["O", 0.2394, 0.328, 0.9058], ["Tm", 0.7554, 0.5913, 0.7147], ["N", 0.3193, 0.1761, 0.6464], ["O", 0.1365, 0.8202, 0.9601], ["O", 0.6658, 0.3622, 0.6339], ["Tm", 0.8571, 0.8895, 0.6679], ["Tm", 0.1442, 0.0135, 0.7219], ["O", 0.2802, 0.9325, 0.742], ["O", 0.2049, 0.3397, 0.9619], ["Tm", 0.714, 0.6419, 0.7852], ["O", 0.3632, 0.1276, 0.916], ["O", 0.9658, 0.958, 0.8273], ["O", 0.922, 0.7673, 0.691], ["O", 0.5492, 0.0497, 0.6409], ["Tm", 0.5845, 0.8971, 0.8143], ["Tm", 0.1722, 0.2157, 0.7728], ["O", 0.7511, 0.4358, 0.683], ["Tm", 0.1272, 0.4788, 0.6667], ["Tm", 0.3491, 0.4671, 0.8195], ["Tm", 0.8278, 0.331, 0.9375], ["Al", 0.7859, 0.336, 0.7087], ["O", 0.2258, 0.5055, 0.8475], ["O", 0.4853, 0.0143, 0.9605], ["O", 0.5613, 0.5223, 0.8211], ["O", 0.0867, 0.6313, 0.6853], ["O", 0.3049, 0.6191, 0.64], ["Tm", 0.1117, 0.6543, 0.9364], ["Tm", 0.345, 0.1194, 0.8222], ["O", 0.3284, 0.6896, 0.9574], ["Tm", 0.6453, 0.412, 0.8445], ["O", 0.6897, 0.9563, 0.8988], ["O", 0.8345, 0.0894, 0.7341], ["O", 0.6498, 0.3142, 0.9603], ["Al", 0.9752, 0.1968, 0.7104], ["O", 0.7395, 0.4098, 0.8059], ["N", 0.4942, 0.1935, 0.8562], ["O", 0.2819, 0.2335, 0.7326], ["O", 0.8668, 0.6567, 0.6398], ["O", 0.9515, 0.6799, 0.7902], ["O", 0.0455, 0.9933, 0.7649], ["O", 0.6225, 0.1717, 0.7122], ["O", 0.1416, 0.3088, 0.6411], ["Tm", 0.6313, 0.33, 0.7687], ["O", 0.7157, 0.1773, 0.7744], ["O", 0.7784, 0.7396, 0.7436], ["O", 0.9175, 0.3031, 0.6935], ["O", 0.6098, 0.1609, 0.9121], ["O", 0.0172, 0.0336, 0.9581], ["Al", 0.0411, 0.1499, 0.8285], ["O", 0.9994, 0.481, 0.9628], ["Tm", 0.6962, 0.8725, 0.7403], ["Tm", 0.8448, 0.2812, 0.8187], ["Al", 0.4483, 0.0927, 0.8888], ["Tm", 0.1045, 0.3697, 0.8828], ["O", 0.6611, 0.8518, 0.9595], ["Al", 0.9121, 0.5526, 0.8761], ["Tm", 0.8474, 0.0244, 0.9346], ["O", 0.5074, 0.8745, 0.7299], ["O", 0.1977, 0.909, 0.6899], ["O", 0.831, 0.3795, 0.8603], ["O", 0.6695, 0.829, 0.6405], ["O", 0.0759, 0.6743, 0.8612], ["O", 0.9192, 0.5288, 0.9123], ["Al", 0.9543, 0.5473, 0.766], ["Tm", 0.2887, 0.7072, 0.8665], ["N", 0.0411, 0.1011, 0.6904], ["Tm", 0.5005, 0.0324, 0.7535], ["Tm", 0.6086, 0.0006, 0.6849], ["O", 0.9756, 0.4026, 0.7815], ["N", 0.1421, 0.6329, 0.7542], ["O", 0.9647, 0.4625, 0.6369], ["N", 0.2303, 0.2376, 0.8192]]}, "structure_after_r2scan": {"lattice_angstrom": [[9.567, 5.524, 0.0], [-9.567, 5.524, 0.0], [0.0, 0.0, 46.741]], "sites_fractional": [["Ga", 0.996, 0.4933, 0.5984], ["Ga", 0.1609, 0.8257, 0.5985], ["Ga", 0.0004, 0.9972, 0.5978], ["Ga", 0.1676, 0.3297, 0.6016], ["Ga", 0.3262, 0.6575, 0.6022], ["Ga", 0.3288, 0.1667, 0.6045], ["Ga", 0.4987, 0.4997, 0.6002], ["Ga", 0.6634, 0.8272, 0.6019], ["Ga", 0.5107, 0.0024, 0.6029], ["Ga", 0.6614, 0.3317, 0.5958], ["Ga", 0.8373, 0.6632, 0.6011], ["Ga", 0.8352, 0.1665, 0.5931], ["N", 0.1636, 0.6601, 0.5862], ["N", 0.3361, 0.9993, 0.5895], ["N", 0.1673, 0.1651, 0.5863], ["N", 0.3305, 0.4957, 0.5864], ["N", 0.4963, 0.829, 0.5883], ["N", 0.4913, 0.3287, 0.586], ["N", 0.6704, 0.6648, 0.5872], ["N", 0.8296, 0.9959, 0.5864], ["N", 0.668, 0.1658, 0.5853], ["N", 0.8331, 0.4983, 0.5847], ["N", 0.9972, 0.8294, 0.5854], ["N", 0.0035, 0.3306, 0.5855], ["Ga", 0.1674, 0.6661, 0.5448], ["Ga", 0.3346, 0.0015, 0.5464], ["Ga", 0.1684, 0.1678, 0.5451], ["Ga", 0.333, 0.4996, 0.5452], ["Ga", 0.4989, 0.8324, 0.5461], ["Ga", 0.4966, 0.3326, 0.5448], ["Ga", 0.6675, 0.6662, 0.5454], ["Ga", 0.8324, 0.9974, 0.5441], ["Ga", 0.6651, 0.1658, 0.5435], ["Ga", 0.834, 0.5013, 0.5439], ["Ga", 0.9992, 0.832, 0.5442], ["Ga", 0.0027, 0.3347, 0.5438], ["N", 0.0, 0.5, 0.531], ["N", 0.1667, 0.8333, 0.531], ["N", 0.0, 0.0, 0.531], ["N", 0.1667, 0.3333, 0.531], ["N", 0.3333, 0.6667, 0.531], ["N", 0.3333, 0.1667, 0.531], ["N", 0.5, 0.5, 0.531], ["N", 0.6667, 0.8333, 0.531], ["N", 0.5, 0.0, 0.531], ["N", 0.6667, 0.3333, 0.531], ["N", 0.8333, 0.6667, 0.531], ["N", 0.8333, 0.1667, 0.531], ["Ga", 0.0, 0.5, 0.4891], ["Ga", 0.1667, 0.8333, 0.4891], ["Ga", 0.0, 0.0, 0.4891], ["Ga", 0.1667, 0.3333, 0.4891], ["Ga", 0.3333, 0.6667, 0.4891], ["Ga", 0.3333, 0.1667, 0.4891], ["Ga", 0.5, 0.5, 0.4891], ["Ga", 0.6667, 0.8333, 0.4891], ["Ga", 0.5, 0.0, 0.4891], ["Ga", 0.6667, 0.3333, 0.4891], ["Ga", 0.8333, 0.6667, 0.4891], ["Ga", 0.8333, 0.1667, 0.4891], ["N", 0.1667, 0.6667, 0.4755], ["N", 0.3333, 1.0, 0.4755], ["N", 0.1667, 0.1667, 0.4755], ["N", 0.3333, 0.5, 0.4755], ["N", 0.5, 0.8333, 0.4755], ["N", 0.5, 0.3333, 0.4755], ["N", 0.6667, 0.6667, 0.4755], ["N", 0.8333, 1.0, 0.4755], ["N", 0.6667, 0.1667, 0.4755], ["N", 0.8333, 0.5, 0.4755], ["N", 0.0, 0.8333, 0.4755], ["N", 1.0, 0.3333, 0.4755], ["Ga", 0.1667, 0.6667, 0.4336], ["Ga", 0.3333, 1.0, 0.4336], ["Ga", 0.1667, 0.1667, 0.4336], ["Ga", 0.3333, 0.5, 0.4336], ["Ga", 0.5, 0.8333, 0.4336], ["Ga", 0.5, 0.3333, 0.4336], ["Ga", 0.6667, 0.6667, 0.4336], ["Ga", 0.8333, 1.0, 0.4336], ["Ga", 0.6667, 0.1667, 0.4336], ["Ga", 0.8333, 0.5, 0.4336], ["Ga", 0.0, 0.8333, 0.4336], ["Ga", 1.0, 0.3333, 0.4336], ["N", 0.0, 0.5, 0.4199], ["N", 0.1667, 0.8333, 0.4199], ["N", 0.0, 0.0, 0.4199], ["N", 0.1667, 0.3333, 0.4199], ["N", 0.3333, 0.6667, 0.4199], ["N", 0.3333, 0.1667, 0.4199], ["N", 0.5, 0.5, 0.4199], ["N", 0.6667, 0.8333, 0.4199], ["N", 0.5, 0.0, 0.4199], ["N", 0.6667, 0.3333, 0.4199], ["N", 0.8333, 0.6667, 0.4199], ["N", 0.8333, 0.1667, 0.4199], ["Ga", 0.0, 0.5, 0.378], ["Ga", 0.1667, 0.8333, 0.378], ["Ga", 0.0, 0.0, 0.378], ["Ga", 0.1667, 0.3333, 0.378], ["Ga", 0.3333, 0.6667, 0.378], ["Ga", 0.3333, 0.1667, 0.378], ["Ga", 0.5, 0.5, 0.378], ["Ga", 0.6667, 0.8333, 0.378], ["Ga", 0.5, 0.0, 0.378], ["Ga", 0.6667, 0.3333, 0.378], ["Ga", 0.8333, 0.6667, 0.378], ["Ga", 0.8333, 0.1667, 0.378], ["N", 0.1667, 0.6667, 0.3643], ["N", 0.3333, 1.0, 0.3643], ["N", 0.1667, 0.1667, 0.3643], ["N", 0.3333, 0.5, 0.3643], ["N", 0.5, 0.8333, 0.3643], ["N", 0.5, 0.3333, 0.3643], ["N", 0.6667, 0.6667, 0.3643], ["N", 0.8333, 1.0, 0.3643], ["N", 0.6667, 0.1667, 0.3643], ["N", 0.8333, 0.5, 0.3643], ["N", 0.0, 0.8333, 0.3643], ["N", 1.0, 0.3333, 0.3643], ["H", 0.3333, 1.0, 0.3425], ["H", 0.1667, 0.1667, 0.3425], ["H", 0.3333, 0.5, 0.3425], ["H", 0.5, 0.8333, 0.3425], ["H", 0.6667, 0.6667, 0.3425], ["H", 0.6667, 0.1667, 0.3425], ["H", 0.8333, 0.5, 0.3425], ["H", 0.0, 0.8333, 0.3425], ["H", 1.0, 0.3333, 0.3425], ["Ga", 0.0041, 0.4996, 0.0013], ["Ga", 0.1671, 0.8372, 0.9979], ["Ga", 0.004, 0.0069, 0.9983], ["Ga", 0.1709, 0.3356, 0.0001], ["Ga", 0.3325, 0.6734, 0.9978], ["Ga", 0.3371, 0.1716, 0.0037], ["Ga", 0.5015, 0.5048, 0.9985], ["Ga", 0.6667, 0.8413, 0.0002], ["Ga", 0.498, 0.004, 0.0001], ["Ga", 0.6615, 0.3325, 0.9998], ["Ga", 0.8371, 0.6707, 0.007], ["Ga", 0.8319, 0.1675, 0.0011], ["N", 0.1675, 0.6702, 0.0136], ["N", 0.3313, 0.9997, 0.0146], ["N", 0.1672, 0.168, 0.0147], ["N", 0.3375, 0.5087, 0.0129], ["N", 0.4993, 0.8369, 0.0132], ["N", 0.5047, 0.3443, 0.0148], ["N", 0.6691, 0.6729, 0.0131], ["N", 0.8357, 0.0013, 0.0137], ["N", 0.6652, 0.1691, 0.0145], ["N", 0.8331, 0.5001, 0.0133], ["N", 0.0017, 0.8398, 0.0136], ["N", 0.0023, 0.3323, 0.0143], ["Ga", 0.1679, 0.6678, 0.055], ["Ga", 0.333, 0.9991, 0.0557], ["Ga", 0.1661, 0.1668, 0.0557], ["Ga", 0.3338, 0.5016, 0.0547], ["Ga", 0.4989, 0.8335, 0.055], ["Ga", 0.5012, 0.3356, 0.0559], ["Ga", 0.6649, 0.6672, 0.0558], ["Ga", 0.8342, 0.0002, 0.0553], ["Ga", 0.666, 0.1664, 0.0556], ["Ga", 0.833, 0.4979, 0.056], ["Ga", 0.0029, 0.8368, 0.0558], ["Ga", 0.0007, 0.3326, 0.0556], ["N", 0.0, 0.5, 0.0693], ["N", 0.1667, 0.8333, 0.0693], ["N", 0.0, 0.0, 0.0693], ["N", 0.1667, 0.3333, 0.0693], ["N", 0.3333, 0.6667, 0.0693], ["N", 0.3333, 0.1667, 0.0693], ["N", 0.5, 0.5, 0.0693], ["N", 0.6667, 0.8333, 0.0693], ["N", 0.5, 0.0, 0.0693], ["N", 0.6667, 0.3333, 0.0693], ["N", 0.8333, 0.6667, 0.0693], ["N", 0.8333, 0.1667, 0.0693], ["Ga", 0.0, 0.5, 0.1111], ["Ga", 0.1667, 0.8333, 0.1111], ["Ga", 0.0, 0.0, 0.1111], ["Ga", 0.1667, 0.3333, 0.1111], ["Ga", 0.3333, 0.6667, 0.1111], ["Ga", 0.3333, 0.1667, 0.1111], ["Ga", 0.5, 0.5, 0.1111], ["Ga", 0.6667, 0.8333, 0.1111], ["Ga", 0.5, 0.0, 0.1111], ["Ga", 0.6667, 0.3333, 0.1111], ["Ga", 0.8333, 0.6667, 0.1111], ["Ga", 0.8333, 0.1667, 0.1111], ["N", 0.1667, 0.6667, 0.1248], ["N", 0.3333, 1.0, 0.1248], ["N", 0.1667, 0.1667, 0.1248], ["N", 0.3333, 0.5, 0.1248], ["N", 0.5, 0.8333, 0.1248], ["N", 0.5, 0.3333, 0.1248], ["N", 0.6667, 0.6667, 0.1248], ["N", 0.8333, 1.0, 0.1248], ["N", 0.6667, 0.1667, 0.1248], ["N", 0.8333, 0.5, 0.1248], ["N", 0.0, 0.8333, 0.1248], ["N", 1.0, 0.3333, 0.1248], ["Ga", 0.1667, 0.6667, 0.1667], ["Ga", 0.3333, 1.0, 0.1667], ["Ga", 0.1667, 0.1667, 0.1667], ["Ga", 0.3333, 0.5, 0.1667], ["Ga", 0.5, 0.8333, 0.1667], ["Ga", 0.5, 0.3333, 0.1667], ["Ga", 0.6667, 0.6667, 0.1667], ["Ga", 0.8333, 1.0, 0.1667], ["Ga", 0.6667, 0.1667, 0.1667], ["Ga", 0.8333, 0.5, 0.1667], ["Ga", 0.0, 0.8333, 0.1667], ["Ga", 1.0, 0.3333, 0.1667], ["N", 0.0, 0.5, 0.1804], ["N", 0.1667, 0.8333, 0.1804], ["N", 0.0, 0.0, 0.1804], ["N", 0.1667, 0.3333, 0.1804], ["N", 0.3333, 0.6667, 0.1804], ["N", 0.3333, 0.1667, 0.1804], ["N", 0.5, 0.5, 0.1804], ["N", 0.6667, 0.8333, 0.1804], ["N", 0.5, 0.0, 0.1804], ["N", 0.6667, 0.3333, 0.1804], ["N", 0.8333, 0.6667, 0.1804], ["N", 0.8333, 0.1667, 0.1804], ["Ga", 0.0, 0.5, 0.2223], ["Ga", 0.1667, 0.8333, 0.2223], ["Ga", 0.0, 0.0, 0.2223], ["Ga", 0.1667, 0.3333, 0.2223], ["Ga", 0.3333, 0.6667, 0.2223], ["Ga", 0.3333, 0.1667, 0.2223], ["Ga", 0.5, 0.5, 0.2223], ["Ga", 0.6667, 0.8333, 0.2223], ["Ga", 0.5, 0.0, 0.2223], ["Ga", 0.6667, 0.3333, 0.2223], ["Ga", 0.8333, 0.6667, 0.2223], ["Ga", 0.8333, 0.1667, 0.2223], ["N", 0.1667, 0.6667, 0.236], ["N", 0.3333, 1.0, 0.236], ["N", 0.1667, 0.1667, 0.236], ["N", 0.3333, 0.5, 0.236], ["N", 0.5, 0.8333, 0.236], ["N", 0.5, 0.3333, 0.236], ["N", 0.6667, 0.6667, 0.236], ["N", 0.8333, 1.0, 0.236], ["N", 0.6667, 0.1667, 0.236], ["N", 0.8333, 0.5, 0.236], ["N", 0.0, 0.8333, 0.236], ["N", 1.0, 0.3333, 0.236], ["H", 0.3333, 1.0, 0.2578], ["H", 0.1667, 0.1667, 0.2578], ["H", 0.3333, 0.5, 0.2578], ["H", 0.5, 0.8333, 0.2578], ["H", 0.6667, 0.6667, 0.2578], ["H", 0.6667, 0.1667, 0.2578], ["H", 0.8333, 0.5, 0.2578], ["H", 0.0, 0.8333, 0.2578], ["H", 1.0, 0.3333, 0.2578], ["O", 0.2106, 0.5764, 0.9045], ["O", 0.9123, 0.225, 0.9096], ["O", 0.2757, 0.4514, 0.7737], ["Tm", 0.3804, 0.4408, 0.7298], ["Al", 0.8768, 0.1981, 0.7645], ["Tm", 0.4945, 0.877, 0.9287], ["O", 0.4196, 0.1464, 0.7823], ["O", 0.4114, 0.8694, 0.7891], ["Tm", 0.2549, 0.7432, 0.7134], ["O", 0.6714, 0.8399, 0.6946], ["O", 0.5275, 0.5475, 0.9595], ["O", 0.7848, 0.7832, 0.9184], ["Al", 0.901, 0.9555, 0.7917], ["Al", 0.1284, 0.4618, 0.7615], ["N", 0.7122, 0.8319, 0.7903], ["O", 0.5572, 0.4744, 0.7564], ["O", 0.5319, 0.5085, 0.6957], ["Tm", 0.1981, 0.8123, 0.7809], ["Tm", 0.7421, 0.1458, 0.8781], ["O", 0.3841, 0.8997, 0.893], ["O", 0.054, 0.2965, 0.742], ["Tm", 0.3262, 0.5086, 0.934], ["O", 0.4952, 0.7487, 0.8505], ["N", 0.9493, 0.1426, 0.7936], ["Tm", 0.4767, 0.6615, 0.6683], ["O", 0.4042, 0.837, 0.6779], ["O", 0.7964, 0.617, 0.8628], ["Al", 0.639, 0.7, 0.9402], ["Al", 0.1338, 0.1497, 0.6557], ["Al", 0.8225, 0.4716, 0.6497], ["O", 0.4967, 0.5104, 0.6391], ["O", 0.0041, 0.9999, 0.6364], ["O", 0.9568, 0.2134, 0.8522], ["Tm", 0.2137, 0.1707, 0.9374], ["O", 0.8146, 0.1522, 0.9627], ["O", 0.6854, 0.0765, 0.8357], ["Tm", 0.6614, 0.7615, 0.8796], ["Tm", 0.3317, 0.9715, 0.6561], ["Al", 0.04, 0.7463, 0.6688], ["N", 0.8051, 0.4475, 0.7402], ["O", 0.5123, 0.6782, 0.9131], ["O", 0.3684, 0.1901, 0.966], ["Tm", 0.9881, 0.769, 0.8348], ["Tm", 0.5118, 0.3593, 0.6625], ["Al", 0.4908, 0.1624, 0.9449], ["O", 0.2936, 0.5471, 0.7008], ["O", 0.1994, 0.8873, 0.8244], ["O", 0.1507, 0.8141, 0.6373], ["O", 0.2374, 0.3256, 0.9057], ["Tm", 0.7432, 0.5831, 0.7148], ["N", 0.3128, 0.1686, 0.6464], ["O", 0.1355, 0.8181, 0.9603], ["O", 0.6614, 0.3593, 0.6337], ["Tm", 0.8502, 0.8867, 0.6688], ["Tm", 0.1338, 0.9988, 0.7224], ["O", 0.2702, 0.9201, 0.7419], ["O", 0.2097, 0.338, 0.9624], ["Tm", 0.7078, 0.6293, 0.786], ["O", 0.3613, 0.1239, 0.9166], ["O", 0.9607, 0.9527, 0.829], ["O", 0.9122, 0.7603, 0.6907], ["O", 0.5453, 0.0435, 0.6416], ["Tm", 0.5758, 0.8872, 0.8151], ["Tm", 0.1663, 0.2055, 0.7735], ["O", 0.7412, 0.4246, 0.6834], ["Tm", 0.1193, 0.4673, 0.6672], ["Tm", 0.3399, 0.4645, 0.8196], ["Tm", 0.8255, 0.3248, 0.9378], ["Al", 0.7761, 0.3275, 0.7096], ["O", 0.2142, 0.5041, 0.8472], ["O", 0.4835, 0.0092, 0.9609], ["O", 0.5522, 0.5168, 0.8221], ["O", 0.0721, 0.6188, 0.684], ["O", 0.2967, 0.6107, 0.6401], ["Tm", 0.1095, 0.6526, 0.9356], ["Tm", 0.3319, 0.1086, 0.8238], ["O", 0.3259, 0.6858, 0.9575], ["Tm", 0.6342, 0.4051, 0.8454], ["O", 0.687, 0.9491, 0.8989], ["O", 0.8233, 0.0767, 0.7342], ["O", 0.6476, 0.3096, 0.9606], ["Al", 0.9655, 0.1873, 0.7109], ["O", 0.7239, 0.4014, 0.8058], ["N", 0.4875, 0.1874, 0.8569], ["O", 0.2728, 0.2209, 0.7325], ["O", 0.8727, 0.6481, 0.6406], ["O", 0.9443, 0.6681, 0.7922], ["O", 0.0419, 0.9793, 0.7666], ["O", 0.6111, 0.1652, 0.7141], ["O", 0.135, 0.3004, 0.6408], ["Tm", 0.6149, 0.3187, 0.7684], ["O", 0.7051, 0.1657, 0.7752], ["O", 0.7771, 0.731, 0.7448], ["O", 0.9052, 0.2917, 0.694], ["O", 0.606, 0.1526, 0.9129], ["O", 0.0155, 0.0304, 0.9587], ["Al", 0.0312, 0.1447, 0.8289], ["O", 0.9994, 0.48, 0.9627], ["Tm", 0.6861, 0.8579, 0.7415], ["Tm", 0.8303, 0.2729, 0.8184], ["Al", 0.4448, 0.0874, 0.8894], ["Tm", 0.0996, 0.3657, 0.8828], ["O", 0.6599, 0.8488, 0.9599], ["Al", 0.8999, 0.5448, 0.8773], ["Tm", 0.8453, 0.0193, 0.9347], ["O", 0.5007, 0.8676, 0.7302], ["O", 0.1851, 0.8933, 0.6897], ["O", 0.8202, 0.3747, 0.8606], ["O", 0.6655, 0.8243, 0.6406], ["O", 0.0643, 0.6688, 0.8638], ["O", 0.9119, 0.5203, 0.9132], ["Al", 0.9442, 0.5367, 0.7667], ["Tm", 0.2799, 0.7058, 0.8661], ["N", 0.032, 0.0935, 0.6904], ["Tm", 0.4898, 0.0206, 0.7547], ["Tm", 0.6025, 0.9916, 0.6875], ["O", 0.9644, 0.3907, 0.7815], ["N", 0.1312, 0.6231, 0.7544], ["O", 0.955, 0.4443, 0.6365], ["N", 0.2212, 0.2342, 0.8205]]}, "definitions": "The barrier for holes is the channel's valence edge less the insulator's, and that for electrons is the insulator's conduction edge less the channel's. By our own rule, the glass's valence edge passes over one filled level for every 20 anions, which in oxides usually puts it 0.2 to 0.7 eV under the highest, and with nitrogen can put it further. Its conduction edge passes over up to as many empty levels that are spread over fewer than ten atoms.", "run_times": ["r²SCAN and HSE06 on the channel's crystal in our DFT code (4 atoms): 11 s on 16 vCPUs (Intel Xeon).", "melt, quench and vibrations of the glass with PET-MAD, 6 runs (107 atoms): 1,697 to 2,006 s each on 4 vCPUs (AMD EPYC).", "r²SCAN relaxation of the glass in our DFT code, 6 runs (107 atoms): 151 to 962 s each on 16 vCPUs (AMD EPYC, Intel Xeon).", "levels of the glass in our DFT code, once with HSE06 and twice with dielectric-dependent PBE0, 6 runs (107 atoms): 214 to 385 s each on 16 vCPUs (AMD EPYC).", "melt and quench of the insulator on the channel with PET-MAD, 10 runs (288 atoms): 825 to 2,840 s each on 16 vCPUs (AMD EPYC, Intel Xeon).", "r²SCAN relaxation of the stack in our DFT code, 10 runs (378 atoms): 427 to 749 s each on 16 vCPUs (AMD EPYC, Intel Xeon)."]}